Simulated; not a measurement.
{"formula": "Ru3Sn7", "space_group": "Im-3m", "property": "core-level binding energy in X-ray photoemission", "of": {"line": "Ru 3d5/2"}, "method": {"name": "HSE06 without the valence electrons' spin–orbit coupling, with a core electron lifted to the Fermi level on one atom in a supercell of 40 atoms, and the valence electrons relaxed (ΔSCF)", "program": "dft", "known_error": "In our tests without moments, this calculation in HSE06 put 15 measured lines of elements past Ti too low by 0.4 to 2.8 eV, so only differences between one element's crystals should be set against measurements."}, "notes": ["The energies are the calculation's own, with no measured line to set their scale. In the supercell, the DFT code's search for a lower state of the electrons was off. Satellites, vibrations and surfaces are left out."], "values": {"binding_energy_from_the_fermi_level_eV": 277.28, "counted_from": "the Fermi level"}, "structure": {"cell": {"a": 9.397}, "sites": [["Ru", "12e", 0.345, 0, 0], ["Sn", "12d", 0.25, 0, 0.5], ["Sn", "16f", 0.1606, 0.1606, 0.1606]], "relaxed_in": "r²SCAN", "starting_structure": "a measured one from the Crystallography Open Database"}, "ground_state": {"method": "r²SCAN", "program": "dft", "energy_above_hull_meV_per_atom": 0, "magnetic_order": "none"}, "notes_on_the_results": {"notes": ["The same calculation in plain r²SCAN gives 279.30 eV. Part of that difference is the core's own, and alike in all of the element's crystals."]}, "run_times": {"this_property": ["HSE06 single point (20 atoms, 4×4×4 k-mesh): 98 s on 16 vCPUs (AMD EPYC).", "HSE06 ΔSCF core-level binding energy from a ground state and a spin-polarised core-hole run (40 atoms, 32 k-points): 34 min on 32 vCPUs (Intel Xeon).", "r²SCAN single point (20 atoms, 4×4×4 k-mesh): 7 s on 4 vCPUs (AMD EPYC).", "r²SCAN ΔSCF core-level binding energy from a ground state and a spin-polarised core-hole run (40 atoms, 32 k-points): 1.8 min on 16 vCPUs (AMD EPYC).", "Together these used 19 vCPU-hours."]}}